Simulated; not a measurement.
{"material": "Al0.75Sc0.25N with Ca on 2.08% of the cation sites and O on 2.08% of the anion sites, stress-free", "series": ["Wurtzites with 1 Ca on cation sites and 1 O on anion sites, in a cell of 48 formula units, stress-free: the host changes", "Al0.75Sc0.25N with 1 X on cation sites and 1 O on anion sites, in a cell of 48 formula units, stress-free: the element X changes", "Al0.75Sc0.25N with n Ca on cation sites and n O on anion sites, in a cell of 48 formula units, stress-free: the number n changes"], "method": "Plane-wave PAW DFT in our DFT code, with static nuclei, in a neutral periodic cell of 48 formula units, Al35Sc12CaN47O. Structures were searched with the learned potential PET-MAD, which also proposed the steps, and relaxed on r²SCAN+rVV10's forces at the k-point (¼, ¼, ¼). Values in r²SCAN, PBEsol and LDA are each relaxed again in that functional, on its own lattice, and HSE06's are single points on the r²SCAN+rVV10 structures. Energies, gaps and charges are taken on four k-points that include Γ, after a search for lower electronic states, which also tries spin in the main method, and in the others if the gap is narrow. A gap is between the last filled and the first empty level there, a defect's included. The smooth cutoff is centred at 570 eV, or 510 eV in HSE06. The cell's size and c/a are free, and it keeps its hexagonal shape. The cations are in one fixed quasi-random arrangement. Coordinations are Hoppe's effective ones, with their weighted bond lengths. The dopants' and vacancies' sites aren't searched again in the reversed state, so it can differ in energy. Uniform reversal is a climbing elastic band on which the columns of atoms along c are held in step. The atoms are otherwise free. A barrier is its top over the starting state. That top wasn't tested for a second unstable direction, so a lower way may lie beside it. The polarisation is half the charge that a reversal moves along c, by Berry phases. Those phases, and the images' and the reversed state's energies, are at (¼, ¼, ¼). The steepest slope is the field along c at which the band's own path would run downhill throughout. Nothing is relaxed in a field, so it only estimates the intrinsic coercive field. Real films switch by nuclei and moving walls, at lower fields. The free path holds no atoms, and its barrier depends on the cell's size. It was searched with PET-MAD, on which its way between the saddles rests. The other methods have only the saddle that is highest in the main one.", "known_errors": ["The checks against measurements give mean differences, for r²SCAN+rVV10 unless another method is named. Our marks were set beforehand. A value's is in brackets, and changes between compositions or stresses have to be within 50% of their size, with 80% going the right way.", "The polarisation, against the remanent one of AlScN, AlBN, AlYN, AlGdN, GaScN and ZnMgO films: 7% off on 15 values (mark 10%); the changes are 37% off; 6 of 6 go the right way. This met our marks.", "The steepest slope of a uniform reversal's energy against its polarisation, in stress-free cells, against alloy films' coercive fields: 4.0 times as large on 9 values (mark 50%). This missed our marks. In clamped AlScN it's 6 times. Films switch by nuclei and moving walls.", "That slope's relative changes, against those of coercive fields: the changes are 39% off; 12 of 14 go the right way. This met our marks.", "Barriers have no measured values. Other dopants weren't checked, nor the effects of vacancies.", "VASP's r²SCAN+rVV10 differs by 1% on 6 barriers (of 228 meV per formula unit on average).", "In undoped crystals, on 24 barriers (of 409 meV per formula unit on average), the differences from the RPA are 3% for r²SCAN+rVV10, 4% for r²SCAN, 8% for PBEsol, 4% for LDA and 2% for HSE06.", "The free path is searched twice, the second time harder, and the lower sound one is kept. ", "Our DFT code warns that the Berry phases' mesh is coarse, but 2×2×4 k-points changed 7 polarisations by 0.2% at most.", "Another quasi-random arrangement of the dopants changed 12 uniform barriers by 4% on average, and 19 meV per formula unit at most."], "starting_state": {"r²SCAN+rVV10": {"a_A": 3.231, "c_A": 5.012, "c_over_a": 1.551, "mean_u": 0.3915, "least_and_most_buckling_of_a_column_A": [0.33, 0.64], "volume_per_cation_site_A3": 22.65, "by_element": {"Al": {"coordination": 4.0, "bond_A": 1.902, "bader_charge_e": 2.5}, "Sc": {"coordination": 4.0, "bond_A": 2.073, "bader_charge_e": 1.89}, "Ca": {"coordination": 4.0, "bond_A": 2.224, "bader_charge_e": 1.44}, "N": {"coordination": 3.8, "bond_A": 1.932, "bader_charge_e": -2.34}, "O": {"coordination": 3.2, "bond_A": 1.962, "bader_charge_e": -1.54}}}, "gap_eV": {"r²SCAN+rVV10": 3.62, "HSE06": 4.56}}, "uniform_reversal": {"by the layered hexagonal structure": {"motion": "Each buckled layer flattens, and buckles the other way.", "barrier_meV_per_formula_unit": {"r²SCAN+rVV10": 127.5, "r²SCAN": 136.7, "PBEsol": 94.1, "LDA": 88.6, "HSE06": 126.1}, "polarisation_uC_per_cm2": {"r²SCAN+rVV10": 115.2, "r²SCAN": 115.5, "PBEsol": 113.8, "LDA": 114.7}, "steepest_slope_as_a_field_there_and_back_MV_per_cm": {"r²SCAN+rVV10": [17.6, 17.1], "r²SCAN": [18.7, 18.3], "PBEsol": [13.6, 13.4], "LDA": [13.2, 13.0]}, "reversed_state's_energy_meV_per_formula_unit": {"r²SCAN+rVV10": 12.5, "r²SCAN": 12.2, "PBEsol": 10.8, "LDA": 11.4}, "r²SCAN+rVV10": {"anions'_mean_travel_against_the_cations_A": 1.096, "effective_charge_of_an_anion_over_that_travel_e": -2.97, "images": {"charge_switched_uC_per_cm2": [0.0, 7.7, 18.7, 34.6, 57.0, 87.0, 122.8, 149.3, 177.1, 198.0, 212.9, 222.9, 230.3], "energy_meV_per_formula_unit": [0.0, 8.6, 33.9, 71.7, 108.0, 122.1, 121.9, 127.1, 112.7, 78.5, 43.7, 21.1, 12.5], "largest_force_left_eV_per_A": 0.03}}, "top": {"r²SCAN+rVV10": {"a_A": 3.38, "c_A": 4.369, "c_over_a": 1.292, "mean_u": 0.5305, "least_and_most_buckling_of_a_column_A": [-0.15, -0.09], "volume_per_cation_site_A3": 21.62, "by_element": {"Al": {"coordination": 4.2, "bond_A": 1.947, "bader_charge_e": 2.51}, "Sc": {"coordination": 4.6, "bond_A": 2.095, "bader_charge_e": 1.88}, "Ca": {"coordination": 4.8, "bond_A": 2.213, "bader_charge_e": 1.41}, "N": {"coordination": 4.2, "bond_A": 1.979, "bader_charge_e": -2.35}, "O": {"coordination": 3.5, "bond_A": 1.983, "bader_charge_e": -1.62}}}, "gap_eV": {"r²SCAN+rVV10": 2.27, "HSE06": 3.13}}}}, "lowest_free_path_found": {"search": "PET-MAD relaxed 10 paths, towards 1 reversed state. The one that was kept, by its r²SCAN+rVV10 top, began as the route by the layered hexagonal structure, taken by single columns. It has 18 high summits in PET-MAD, of which r²SCAN+rVV10 refined 1.", "barrier_meV_per_formula_unit": {"r²SCAN+rVV10": 77.9, "r²SCAN": 75.5, "PBEsol": 73.5, "LDA": 75.6, "HSE06": 75.0}, "r²SCAN+rVV10": {"barrier_eV_per_cell": 3.74, "barrier_over_the_lowest_uniform_one": 0.61, "columns_at_the_top": {"under a fifth of the way": 9, "on their way": 1, "over four fifths of the way": 14}}, "top": {"r²SCAN+rVV10": {"a_A": 3.249, "c_A": 5.018, "c_over_a": 1.544, "mean_u": 0.5203, "least_and_most_buckling_of_a_column_A": [-0.65, 0.61], "volume_per_cation_site_A3": 22.94, "by_element": {"Al": {"coordination": 3.9, "bond_A": 1.898, "bader_charge_e": 2.5}, "Sc": {"coordination": 4.0, "bond_A": 2.074, "bader_charge_e": 1.89}, "Ca": {"coordination": 4.1, "bond_A": 2.215, "bader_charge_e": 1.43}, "N": {"coordination": 3.8, "bond_A": 1.931, "bader_charge_e": -2.33}, "O": {"coordination": 3.4, "bond_A": 1.932, "bader_charge_e": -1.64}}}, "gap_eV": {"r²SCAN+rVV10": 2.93, "HSE06": 3.79}}}, "changes": {"from": "AlN with Sc on 25% of the cation sites, stress-free", "the barrier to uniform reversal by the layered hexagonal structure, in meV per formula unit": {"r²SCAN+rVV10": 10.1, "r²SCAN": 9.9, "PBEsol": 8.7, "LDA": 8.8, "HSE06": 10.8, "methods_agree_on_the_sign": "yes"}, "the barrier on the lowest free path found, in meV per formula unit": {"r²SCAN+rVV10": 2.7, "r²SCAN": 2.3, "PBEsol": 2.1, "LDA": 2.2, "HSE06": 2.7, "methods_agree_on_the_sign": "yes"}, "the polarisation that reverses by the layered hexagonal structure, in μC/cm²": {"r²SCAN+rVV10": -1.7, "r²SCAN": -1.8, "PBEsol": -1.8, "LDA": -1.9, "methods_agree_on_the_sign": "yes"}}, "r²SCAN+rVV10_structure_at_the_top_by_the_layered_hexagonal_structure": {"cell_A": [[10.141, 0.0, 0.0], [0.0, 11.71, 0.0], [0.0, 0.0, 8.737]], "fractional_positions": {"Al": "0.9967 0.0041 0.9655; 0.1574 0.2506 0.9665; 0.9982 0.1648 0.2162; 0.1656 0.4072 0.2088; 0.9941 0.0038 0.4652; 0.1593 0.2492 0.4625; 0.9967 0.1666 0.7138; 0.1560 0.4130 0.7192; 0.9958 0.4952 0.9592; 0.1618 0.9282 0.2244; 0.9981 0.4942 0.4675; 0.1596 0.7547 0.4779; 0.9915 0.6628 0.7108; 0.1581 0.9216 0.7062; 0.3303 0.1708 0.2133; 0.4999 0.4157 0.2128; 0.5050 0.2498 0.4599; 0.3299 0.4964 0.9618; 0.5066 0.7466 0.9566; 0.5039 0.9191 0.2168; 0.5055 0.7530 0.4724; 0.5075 0.9161 0.7134; 0.8370 0.2495 0.9564; 0.6720 0.1638 0.2241; 0.6717 0.9992 0.4633; 0.8347 0.2466 0.4729; 0.6718 0.1631 0.7073; 0.8351 0.4160 0.7110; 0.6724 0.5044 0.9648; 0.8329 0.7503 0.9567; 0.8360 0.9219 0.2189; 0.6702 0.4990 0.4637; 0.8339 0.7555 0.4713; 0.6750 0.6687 0.7088; 0.8367 0.9187 0.7110", "Sc": "0.1559 0.7530 0.9544; 0.3301 0.9968 0.9687; 0.5076 0.2514 0.9763; 0.3363 0.0002 0.4663; 0.3294 0.1721 0.7186; 0.5092 0.4177 0.7196; 0.3369 0.6681 0.2172; 0.3271 0.4911 0.4675; 0.3338 0.6693 0.7144; 0.6741 0.9973 0.9692; 0.8332 0.4066 0.2191; 0.6675 0.6720 0.2214", "Ca": "0.0010 0.6658 0.2188", "N": "0.9976 0.0042 0.2328; 0.1629 0.2452 0.2281; 0.0001 0.1649 0.4826; 0.1525 0.4068 0.4859; 0.9989 0.0038 0.7303; 0.1499 0.2531 0.7347; 0.9960 0.1673 0.9799; 0.1623 0.4154 0.9757; 0.0099 0.4811 0.2347; 0.0000 0.6637 0.4909; 0.1520 0.9171 0.4746; 0.9971 0.4976 0.7261; 0.1522 0.7596 0.7201; 0.9854 0.6575 0.9608; 0.1514 0.9230 0.9912; 0.3353 0.0036 0.2290; 0.5024 0.2480 0.2325; 0.3319 0.1804 0.4752; 0.5122 0.4115 0.4773; 0.3315 0.9884 0.7265; 0.5148 0.2428 0.7300; 0.3218 0.1747 0.9848; 0.5031 0.4295 0.9824; 0.3301 0.4854 0.2248; 0.4985 0.7625 0.2389; 0.3299 0.6767 0.4786; 0.5144 0.9142 0.4829; 0.3206 0.4922 0.7334; 0.5146 0.7537 0.7248; 0.3396 0.6639 0.9771; 0.5022 0.9041 0.9816; 0.6678 0.0008 0.2349; 0.8355 0.2343 0.2413; 0.6671 0.1639 0.4768; 0.8313 0.4138 0.4856; 0.6711 0.0005 0.7250; 0.8328 0.2479 0.7216; 0.6835 0.1701 0.9881; 0.8331 0.4121 0.9715; 0.6575 0.4956 0.2310; 0.8265 0.7690 0.2425; 0.6682 0.6646 0.4845; 0.8352 0.9218 0.4842; 0.6828 0.5085 0.7319; 0.8334 0.7552 0.7194; 0.6705 0.6689 0.9734; 0.8476 0.9098 0.9791", "O": "0.1769 0.7730 0.2444"}}, "run_times": ["one route's r²SCAN+rVV10 relaxations and elastic bands in our DFT code, with starts and steps from PET-MAD (96 atoms): 594 s on 8 vCPUs (AMD EPYC 9755).", "a search for paths with PET-MAD, and its r²SCAN+rVV10 saddles in our DFT code, 2 runs (96 atoms): 2,216 to 5,373 s each on 16 vCPUs (Intel Xeon 6975P-C).", "r²SCAN+rVV10 single points in our DFT code, with a search for lower electronic states and Bader charges (96 atoms): 804 s on 8 vCPUs (AMD EPYC 9755).", "the phases, bands and saddle relaxed again in r²SCAN, in our DFT code, with steps from PET-MAD (96 atoms): 592 s on 8 vCPUs (AMD EPYC 9755).", "r²SCAN single points in our DFT code, with a search for lower electronic states (96 atoms): 376 s on 8 vCPUs (AMD EPYC 9755).", "the phases, bands and saddle relaxed again in PBEsol, in our DFT code, with steps from PET-MAD (96 atoms): 413 s on 8 vCPUs (AMD EPYC 9755).", "PBEsol single points in our DFT code, with a search for lower electronic states (96 atoms): 102 s on 8 vCPUs (AMD EPYC 9755).", "the phases, bands and saddle relaxed again in LDA, in our DFT code, with steps from PET-MAD (96 atoms): 339 s on 8 vCPUs (AMD EPYC 9755).", "LDA single points in our DFT code, with a search for lower electronic states (96 atoms): 68 s on 8 vCPUs (AMD EPYC 9755).", "HSE06 single points in our DFT code, with a search for lower electronic states (96 atoms): 37 s on one H100.", "r²SCAN+rVV10 single points in our DFT code, with a search for lower electronic states and Berry phases (96 atoms): 481 s on 8 vCPUs (AMD EPYC 9755).", "r²SCAN single points in our DFT code, with a search for lower electronic states and Berry phases (96 atoms): 427 s on 8 vCPUs (AMD EPYC 9755).", "PBEsol single points in our DFT code, with a search for lower electronic states and Berry phases (96 atoms): 129 s on 8 vCPUs (AMD EPYC 9755).", "LDA single points in our DFT code, with a search for lower electronic states and Berry phases (96 atoms): 89 s on 8 vCPUs (AMD EPYC 9755)."]}